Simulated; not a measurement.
{"formula": "CaAu11In", "space_group": "C2/m", "property": "optical response and colour of a metal", "method": {"name": "r²SCAN", "program": "dft", "known_error": "In our tests on 21 metals, its reflectance near 633 nm missed the measured one by 4 percentage points in the median, but by 19 to 28 in copper, TiN and AuAl₂, and in an earlier test by 38 in VN."}, "notes": ["The spectrum is that of independent particles, without local fields or spin–orbit coupling. The free electrons' damping isn't calculated, but taken as 0.1 eV. The transitions between bands are smeared by 0.1 eV, and their lifetimes, which would smooth peaks and dips, are left out.", "A reflectance is a flat surface's at normal incidence, and the colour is that of its mirror reflection in daylight. They and ε are means over polarisations. The film is free-standing and has that mean ε, and the sunlight is AM1.5G. The sphere is far smaller than the wavelength, and a value for a range is a mean over photon energy.", "r²SCAN puts the filled d bands of Au too high, so any transitions from them begin too low, in a true metal by some tenths of an eV.", "The lowest plasmon is taken as the first energy at which ε₁ rises through zero with an ε₂ under 2, or under 5 if that zero is sharp."], "values": {"unscreened_plasma_energy_of_free_electrons_eV": 5.32, "least_unscreened_plasma_energy_over_polarisations_eV": 4.57, "polarisation_of_plasmon_and_onset": "in the direction in which the crystal conducts best", "lowest_plasmon_eV": null, "interband_onset_eV": null, "reflectance_percent": {"450 nm": 51, "550 nm": 68, "633 nm": 75, "650 nm": 76}, "permittivity_at_633_nm": {"ε1": -14, "ε2": 11}, "interband_ε2": {"0.5 eV": 99, "0.75 eV": 53, "1 eV": 41, "1.25 eV": 31, "1.5 eV": 21, "2 eV": 10, "3 eV": 7.6, "5 eV": 5.0}, "plasmonic_quality_−ε1/ε2_at_633_nm": 1.3, "colour_CIELAB": {"L*": 86, "a*": 0, "b*": 15, "C*": 15}, "sunlight_absorbed_by_an_opaque_piece_percent": 28, "daylight_through_a_10_nm_film_percent": 37, "width_of_hyperbolic_range_eV": 0.0, "absorption_of_a_small_sphere_in_water_um2_per_um3": {"400 to 700 nm": 27, "700 to 1350 nm": 3.1}, "mean_interband_ε2_from_800_to_2500_nm": 44}, "structure": {"cell": {"a": 5.613, "b": 12.898, "c": 7.47, "beta": 110.8}, "sites": [["Ca", "2a", 0, 0, 0], ["Au", "2c", 0, 0, 0.5], ["Au", "4e", 0.25, 0.25, 0], ["Au", "8j", 0.0989, 0.3926, 0.2141], ["Au", "8j", 0.1599, 0.1753, 0.34], ["In", "2d", 0, 0.5, 0.5]], "relaxed_in": "r²SCAN", "starting_structure": "a calculated one from the Alexandria database"}, "ground_state": {"method": "r²SCAN", "program": "dft", "energy_above_hull_meV_per_atom": 35, "magnetic_order": "none"}, "notes_on_the_results": {"notes": ["The free electrons' plasma energy is 5.32 eV (6.0 at 27° from c, 5.3 along b and 4.6 at 48° from a). The plasmon is given for light polarised in the direction in which the crystal conducts best. That polarisation's ε₁ first rises through zero at 6.27 eV, but with an ε₂ of 3.2 that is too damped to count as a plasmon. With such a loss a zero counts only if its width is under a fifth of its energy, and this one's width is more than that energy. That polarisation has no plasmon up to 22 eV.", "For light polarised in the direction in which the crystal conducts best, the ε₂ of the transitions between bands is already over 1 at 0.3 eV, the lowest energy that is looked at, so no onset is given.", "At 633 nm, depending on the polarisation, the reflectance runs from 73 to 76%, a contrast of 3 points.", "The absorption of a small sphere of it in water has no strong, clear peak between 0.5 and 5 eV, but rises to 91 μm² per μm³ by 5 eV. The sphere's plasmon needs ε₁ near −3.5 and a small ε₂.", "From 6.10 eV to 6.32 eV, ε₁ is negative for one polarisation and positive for another. But to count as hyperbolic it has to be larger in size than ε₂ in both, and no such range is 0.05 eV wide. Within that stretch it comes nearest at 6.21 eV, where ε is −0.15 + 3.0i nearly perpendicular to the bc plane and 0.15 + 3.4i along b."]}, "run_times": {"this_property": ["r²SCAN single point with independent-particle optics (13 atoms, 240 k-points, 196 bands, k·p interpolation between the k-points): 77 s on 16 vCPUs (Intel Xeon)."]}}